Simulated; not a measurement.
{"formula": "TlCuScS3", "space_group": "P2_1/m", "property": "electric field gradients and quadrupole couplings", "method": {"name": "r²SCAN", "program": "dft", "known_error": "In our tests on 74 crystals, 83 quadrupole couplings of various elements lay typically 10% from the measured ones, and within 25% four times in five, though small ones can be far off."}, "notes": ["The gradients are for atoms at rest. Vzz is the tensor's principal value of largest size. A coupling is the size of eQVzz/h, for the isotope's tabulated quadrupole moment Q (Stone, IAEA, INDC(NDS)-0833, 2021). A site's number counts its element's sites in the structure's order.", "Spin–orbit coupling is left out, which can move the gradients at and beside Tl. In our tests it moved some heavy elements' by next to nothing, and Bi's in Bi₂Se₃ by over half.", "We haven't compared a gradient at Tl with measurement, so the known error doesn't cover it."], "caution": "Some of these results are doubtful; see the notes after them.", "structure": {"cell": {"a": 8.507, "b": 3.754, "c": 9.056, "beta": 110.1}, "sites": [["Tl", "2e", 0.2096, 0.25, 0.2265], ["Cu", "2e", 0.0836, 0.25, 0.6005], ["Sc", "2e", 0.6724, 0.25, 0.143], ["S", "2e", 0.1217, 0.25, 0.8638], ["S", "2e", 0.5318, 0.25, 0.8445], ["S", "2e", 0.8007, 0.25, 0.459]], "relaxed_in": "r²SCAN", "starting_structure": "a calculated one from the Alexandria database"}, "values": {"sites": {"Tl": {"Vzz_1e21_V_per_m2": -4.87, "asymmetry": 0.03}, "Cu": {"Vzz_1e21_V_per_m2": -5.86, "asymmetry": 0.49, "Vzz_axis": "towards a neighbouring S", "isotope": "63Cu", "quadrupole_coupling_size_MHz": 31.2, "highest_NQR_line_MHz": 16.2}, "Sc": {"Vzz_1e21_V_per_m2": 0.82, "asymmetry": 0.6, "isotope": "45Sc", "quadrupole_coupling_size_MHz": 4.35, "highest_NQR_line_MHz": 0.897}, "S1": {"Vzz_1e21_V_per_m2": 4.13, "asymmetry": 0.75, "isotope": "33S", "quadrupole_coupling_size_MHz": 6.92, "highest_NQR_line_MHz": 3.77}, "S2": {"Vzz_1e21_V_per_m2": 1.93, "asymmetry": 0.03, "isotope": "33S", "quadrupole_coupling_size_MHz": 3.23, "highest_NQR_line_MHz": 1.62}, "S3": {"Vzz_1e21_V_per_m2": -6.5, "asymmetry": 0.12, "isotope": "33S", "quadrupole_coupling_size_MHz": 10.9, "highest_NQR_line_MHz": 5.46}}}, "ground_state": {"method": "r²SCAN", "program": "dft", "energy_above_hull_meV_per_atom": 54, "magnetic_order": "none"}, "notes_on_the_results": {"notes": ["By Löwdin's projections, Cu's d orbitals hold 9.62 electrons, and dxy + dx²−y² − (dxz + dyz)/2 − dz² is −0.10, with z along the axis of Vzz. These counts move charge from anions to cations, so they compare only between sites with like neighbours, and to about 0.03 electron. A positive imbalance makes Vzz more positive, but uneven p orbitals, which aren't counted, often outweigh it.", "At Tl, Sc, S1, S2 and S3, a coarser mesh of k-points may change the gradient by up to a quarter, or by 0.04 × 10²¹ V/m² where it is small."]}, "run_times": {"this_property": ["r²SCAN single point with electric field gradients, 2 runs (12 atoms): 8 s (330 k-points) and 80 s (700 k-points) on 16 vCPUs.", "r²SCAN single point (12 atoms, 330 k-points): 18 s on 16 vCPUs (Intel Xeon).", "Together these used 28 vCPU-minutes."]}}